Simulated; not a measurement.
{"formula": "Li2CdPuCl8", "space_group": "P2/m", "property": "refractive index and optical absorption", "method": {"name": "r²SCAN+rVV10 by independent particles, moved to HSE06's gap, without excitons, local fields, phonons or spin–orbit coupling", "program": "dft", "known_error": "We have no test on magnets, and in our tests on 54 other crystals with direct gaps over 1.2 eV, it missed the refractive index measured below the gap by 3% on average."}, "notes": ["In a magnet one shift for all transitions is crude, and those within an ion's own shell, which colour many such crystals, are missing. With Pu, spin–orbit coupling could lower the edge by anything from almost nothing to about 1.2 eV, and no value from this spectrum is corrected for that. If p, d or f levels of Pu form a band edge, spin–orbit coupling mixes them, which can brighten a weak or forbidden transition, though not one that parity forbids, and can shrink the spread between polarisations. r²SCAN+rVV10 misplaces the f levels of Pu, so the transitions from or to them are unreliable.", "Spin–orbit coupling, which is left out, splits a partly filled f shell, and may change the gap and this spectrum markedly.", "The onsets share the error of HSE06's gap. We have no test on such magnets, and in our tests on four magnetic dioxides of actinides HSE06 missed the measured gap by 0.3 eV on average.", "Coordinates of k are in the reciprocal axes of the conventional cell.", "The remaining notes are on the crystal's structure and ground state.", "A partly filled 5f shell has several states in r²SCAN, and a calculation can end in one that is up to 0.1 eV per atom above the lowest, with another gap and another ranking of the magnetic orders.", "r²SCAN puts the filled 5f levels of plutonium too high and the empty ones too low, so the real gap may be much wider than r²SCAN's, as it was by 1.5 to 2 eV in our tests of three dioxides.", "r²SCAN+rVV10 can choose the wrong magnetic order, or give one to a crystal that really has none."], "caution": "The crystal's structure or ground state is in some doubt; see the notes after the results.", "structure": {"cell": {"a": 5.909, "b": 7.881, "c": 6.167, "beta": 92.78}, "sites": [["Li", "2i", 0, 0.2234, 0], ["Cd", "1g", 0.5, 0, 0.5], ["Pu", "1h", 0.5, 0.5, 0.5], ["Cl", "2m", 0.2281, 0, 0.1735], ["Cl", "2n", 0.2256, 0.5, 0.1632], ["Cl", "4o", 0.2643, 0.2566, 0.6706]], "relaxed_in": "r²SCAN+rVV10", "starting_structure": "a calculated one from the Alexandria database"}, "values": {"refractive_index_at_long_wavelengths": 1.89, "electronic_permittivity": 3.56, "refractive_index_at_589_nm": 2.01, "refractive_index_at_589_nm_by_polarisation": {"at 39° from a": 1.92, "along b": 1.97, "at 42° from c": 2.13}, "birefringence_at_long_wavelengths": 0.107, "birefringence_at_589_nm": 0.218, "abbe_number": null, "onset_of_direct_absorption_at_1_per_μm_eV": 2.28, "onset_above_band_gap_eV": 0.13, "onset_of_direct_absorption_at_10_per_μm_eV": 4.39, "direct_absorption_at_589_nm_per_μm": 0, "efficiency_of_an_ideal_solar_cell_0.5_μm_thick_by_direct_absorption_percent": 15.5}, "ground_state": {"method": "r²SCAN+rVV10", "program": "dft", "energy_above_hull_meV_per_atom": 46, "magnetic_order": "ferromagnetic", "kind_of_order_is_decided_in_this_method": false}, "notes_on_the_results": {"notes": ["Every transition is moved up by 1.04 eV, which makes the least direct gap 2.16 eV, as in HSE06. That is also its band gap, to within 0.02 eV.", "The transition across r²SCAN+rVV10's least direct gap, at a point near k = (0.25, 0.5, 0.28), is forbidden or nearly so: its Kane energy 2|p|²/m is under 0.01 eV. No transition at that point up to 3.0 eV higher has a mean Kane energy of 1 eV.", "Some polarisation reaches 1 per μm at 2.26 eV, and at 2.44 eV all of them do, a spread of 0.18 eV. The first polarisation lies at 43° from c and the last along b, 90° apart.", "Up to 9 eV, the mean ε₂, smoothed by 0.1 eV, has 5 peaks, of which the lowest in energy and the most prominent are 0.61 at 2.4 eV, 0.88 at 3.3 eV, 1.8 at 5.8 eV and 2.7 at 6.7 eV.", "The mean index rises by 0.0246 from 656 to 486 nm, for an Abbe number of 41.1, which doesn't count, since the crystal absorbs at or near those wavelengths.", "Sunlight (AM1.5G) offers 11.6 mA/cm² above the band gap of 2.15 eV, of which a film 500 nm thick on a mirror, with no reflection at its front, absorbs 9.1. With only the radiative loss of a perfect absorber with that gap, a film's efficiency would be 15.5%.", "The remaining notes are on the crystal's structure and ground state.", "The ground state's moments on plutonium are the spins alone, without the orbital moments that spin–orbit coupling brings. The real moments on plutonium, and their order, may be quite different, or they may vanish.", "The magnetic order is undecided, since the lowest states are too close to rank with confidence."]}, "run_times": {"this_property": ["HSE06 single point with band energies, 2 runs (12 atoms, 36 k-points, bands at 9 k-points, spin-polarised): 4.3 to 9.2 min each on 16 vCPUs.", "PBEsol+U single point, 2 runs (12 atoms, 8 k-points, spin-polarised): 11 to 16 s each on 4 vCPUs (Intel Xeon).", "PBEsol+U search for the lowest filling of the orbitals (12 atoms, 8 k-points, spin-polarised, light settings): 1.7 min on 4 vCPUs (Intel Xeon).", "r²SCAN+rVV10 single point with independent-particle optics, 2 runs (12 atoms, 144 k-points, spin-polarised): 32 s (1 k-point for the optics, 31 empty bands) and 2.6 min (66 empty bands, k·p interpolation between the k-points) on 16 vCPUs (AMD EPYC).", "Together these used 4.6 vCPU-hours."]}}